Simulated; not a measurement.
{"film": "amorphous In–Ga–Zn oxide (In:Ga:Zn = 1:2:1)", "defect": "two H in an oxygen vacancy", "method": "Plane-wave PAW DFT in VASP 6.6.1, with the potentials In_d, Ga_d_GW, Zn, O and H, at 450 eV, in a periodic amorphous cell of about 72 metal atoms, made self-consistent at the one k-point (¼, ¼, ¼). Each run begins with a rough one in PBEsol, which in a charged cell gives a BRMIX warning, as it starts from neutral atoms. Every run is a single point at a structure that r²SCAN relaxed in our DFT code, in a cell that a learned potential had quenched. A defect's structure is a minimum from a search about one site. It needn't be the lowest there, nor its charge the stable one. The cell has one defect for about 100 O, and a uniform background cancels any charge. Its O are matched to the perfect film's by the least movement, which also names any vacant site, and a distance from the defect is from the nearest of that site and its H. r²SCAN and LAK are meta-GGAs, and HSE06 is a screened hybrid. A quadrupole coupling, as NMR sees it, is C_Q = eQV_zz/h, where V_zz is the largest principal value in size of the electric field gradient at the nucleus, with the atoms at rest and no spin. η is that tensor's asymmetry, from 0 to 1, and near 1 the sign of C_Q means little. Q is 2.85783 for ²H, −25.58 for ¹⁷O, 772 for ¹¹⁵In, 107 for ⁷¹Ga and 122 for ⁶⁷Zn, in mb (Pyykkö, Mol. Phys. 116, 1328, 2018), the last good to 8%. The cores are frozen, so their polarisation is left out. The atoms described are any H, any hydroxyl's O, the nearest metal to any H on metal and, where electrons are trapped, the nearby metal or pair of metals whose spheres gain most s electrons in r²SCAN. Beside an H, those must also match the metals that hold the electrons in our DFT code. If that leaves no O or no metal, the most changed one is added, which is that within 4 Å whose 1s level the defect moves most, up or down. In, Ga and Zn count as bonded to O within 2.65, 2.35 and 2.5 Å, and to H within 2.45, 2.2 and 2.25, and H to O within 1.3.", "film's_making": "The film is modelled by 8 cubic, periodic and stoichiometric cells of 171 atoms, with no surface and no hydrogen of their own. A learned potential cooled each from a melt, at 10 K/ps from 1,900 to 700 K, at no pressure. r²SCAN relaxed the cells to zero pressure, though a cube keeps a shear stress of about 1 GPa, and aged them: it put a vacancy (neutral, and +2) or a proton at each O, or a hydride beside each metal atom, relaxed, undid that and relaxed again, and kept any form that was over 0.04 eV lower with no O–O or metal–metal bond. A wider search can still find lower ones. A sputtered or ALD film isn't made so, and its structure may differ.", "known_errors": "Against PySCF's r²SCAN with all electrons in 11 small molecules, the gradients at In, Ga and Zn were on average 10 to 12% too small with the usual potentials, and 2 to 4% with semicore ones, which free the next s and p shells. With either they were about 4% too small at O, and 3% too large at H. In four cells of amorphous InGaZnO₄, semicore potentials raised In's by 10%, Ga's by 9% and Zn's by 4%. No value here is corrected for that. In five defects' cells with the usual potentials, a cutoff of 600 eV or four k-points moved an element's in r²SCAN by under 1% on average. No larger cell was tried, and no second code has repeated a film.", "lab_check": "Against seven measured couplings of Zn, Ga and O in crystalline oxides and hydroxides, r²SCAN's median miss was 20%, which misses our bar of 15%, LAK's 20% and HSE06's 18%. r²SCAN's were 20 to 26% too small at three Ga, 43% at the one Zn, and up to 17% too large at three O. With semicore potentials, which we tried afterwards, its median miss was 18%. We found none at In or H, or in a film.", "series": "Quadrupole couplings: pairs of H in oxygen vacancies in amorphous In–Ga–Zn oxide (In:Ga:Zn = 1:2:1)", "cell": {"name": "cell 1, site 132", "atoms_with_no_defect": "In18 Ga36 Zn18 O99", "side_Å": 12.86, "film's_density_g/cm³": 5.66}, "charge": "+2", "hydrogen_is": "one H on metal and a hydroxyl", "metals_about_the_vacant_site_in_the_perfect_film": "InGa2Zn", "atoms_within_4_Å_of_the_defect_or_described_below,_by_their_numbers_in_this_cell,_xyz_in_Å": "the vacant site: -0.65 -0.10 0.56; H 170: 0.00 0.00 0.00; H 171: -1.61 -1.91 0.79; O 142: -1.63 -1.42 1.66; Ga 20: 0.82 -0.58 1.22; O 127: -1.14 -2.73 -0.53; In 4: -0.61 -0.96 -1.65; Ga 25: -2.62 0.17 1.47; Zn 63: -0.53 2.26 -0.30; O 72: -2.25 1.71 0.60; O 90: -0.53 1.23 -2.06; O 100: 0.47 0.47 2.69; Ga 29: -1.96 -3.12 3.00; Ga 18: -0.47 -4.15 0.40; O 158: 2.60 0.14 1.10; O 163: 1.17 -2.35 1.16; O 74: 1.36 2.50 0.04; O 136: -0.55 -4.16 2.21; O 87: -3.38 -3.80 2.04; O 102: 1.24 -1.86 -1.85; O 143: -2.63 -0.43 -1.57; O 113: -4.25 -0.55 0.89; Ga 46: -4.17 -1.15 -0.88; O 117: -3.94 -2.94 -1.23; In 14: -2.22 -3.69 -2.04; O 116: -2.60 0.78 3.22; In 5: 3.17 1.46 -0.66; O 93: -1.70 -1.64 4.34; O 161: -1.80 -5.32 -0.32; Zn 60: 2.09 1.50 2.55; Zn 56: 0.00 -0.67 4.08; Zn 69: -2.42 1.24 -2.53; Zn 55: 1.22 -3.45 2.80; In 16: 2.31 -3.03 -0.47; Zn 57: 0.79 1.76 -3.34", "nuclei": [{"nucleus": "²H of atom 170", "is": "an H on metal", "neighbours_(and_how_many_O_each_metal_has)": "Ga at 1.58 Å (3 O), In at 2.01 Å (5 O); nearest O at 2.46 and 2.72 Å", "C_Q_MHz": {"r²SCAN": 0.079, "LAK": 0.082, "HSE06": 0.079}, "η": {"r²SCAN": 0.3, "LAK": 0.3, "HSE06": 0.31}}, {"nucleus": "²H of atom 171", "is": "a hydroxyl's H", "neighbours_(and_how_many_O_each_metal_has)": "nearest O at 0.999 and 1.62 Å; its O has Ga at 1.89 Å (4 O), Ga at 2.19 Å (5 O)", "C_Q_MHz": {"r²SCAN": 0.192, "LAK": 0.189, "HSE06": 0.192}, "η": {"r²SCAN": 0.13, "LAK": 0.14, "HSE06": 0.13}}, {"nucleus": "¹⁷O of atom 142", "is": "a hydroxyl's O", "neighbours_(and_how_many_O_each_metal_has)": "Ga at 1.89 Å (4 O), Ga at 2.19 Å (5 O); H at 0.999 Å", "from_the_defect_Å": 1.0, "in_the_perfect_film": "Ga at 1.84 Å (4 O), Ga at 2.10 Å (5 O), Ga at 2.17 Å (5 O), Zn at 2.31 Å (5 O)", "moved_from_there_Å": 1.34, "in_the_perfect_film_in_r²SCAN": {"C_Q_MHz": -3.34, "η": 0.81}, "C_Q_MHz": {"r²SCAN": 5.33, "LAK": 5.32, "HSE06": 5.43}, "η": {"r²SCAN": 0.52, "LAK": 0.58, "HSE06": 0.52}}, {"nucleus": "⁷¹Ga of atom 20", "is": "the nearest metal to an H on metal", "neighbours": "O at 1.81, 1.83 and 1.92 Å; H at 1.58 Å; nearest metal Zn at 2.78 Å", "from_the_defect_Å": 1.58, "in_the_perfect_film": "O at 1.81, 1.82, 1.84 and 1.91 Å; nearest metal Zn at 2.74 Å", "moved_from_there_Å": 0.29, "in_the_perfect_film_in_r²SCAN": {"C_Q_MHz": 29.6, "η": 0.7}, "C_Q_MHz": {"r²SCAN": 23.2, "LAK": 23.4, "HSE06": 23.8}, "η": {"r²SCAN": 0.45, "LAK": 0.45, "HSE06": 0.49}}], "other_atoms_within_4_Å": {"columns": "the atom (and its neighbours), its distance from the defect in Å, C_Q in MHz in the perfect film in r²SCAN, the same here in r²SCAN, LAK and HSE06, and η here in r²SCAN", "rows": ["O 127 (In2Ga) 1.62 4.25 4.14 3.86 4.32 0.55", "In 4 (5 O and 1 H, was 5 O) 2.01 -208 -271 -270 -287 0.83", "Ga 25 (4 O, was 5 O) 2.19 6.5 18.6 18.6 -19.3 0.99", "Zn 63 (4 O, was 5 O) 2.34 -19.2 25.0 25.6 25.5 0.79", "O 72 (Ga2Zn) 2.41 4.26 5.74 5.45 5.88 0.42", "O 90 (InZn3) 2.46 1.30 1.47 1.41 1.51 0.79", "O 100 (GaZn2) 2.47 5.05 4.17 3.95 4.32 0.12", "Ga 29 (5 O, was 4 O) 2.55 21.3 -13.5 -13.7 -14.1 0.55", "Ga 18 (4 O) 2.55 20.6 18.7 18.9 19.4 0.91", "O 158 (InGa2Zn) 2.83 2.20 1.89 1.77 1.97 0.82", "O 163 (InGaZn) 2.84 5.14 4.95 4.71 5.08 0.44", "O 74 (InGaZn) 2.85 4.52 4.41 4.07 4.64 0.46", "O 136 (Ga2Zn2) 2.86 2.84 3.47 3.38 3.55 0.75", "O 87 (InGaZn) 2.88 4.60 4.72 -4.42 4.91 0.97", "O 102 (In3) 2.90 5.79 5.55 5.09 5.83 0.06", "O 143 (InGaZn) 2.93 4.40 4.78 4.42 4.97 0.70", "O 113 (InGa2) 2.97 6.96 6.11 5.66 6.37 0.10", "Ga 46 (4 O) 3.14 8.2 -8.8 -8.7 -9.0 0.28", "O 117 (InGa2) 3.25 5.73 5.34 4.94 5.58 0.64", "In 14 (6 O) 3.40 228 -243 -241 -256 0.75", "O 116 (Ga3) 3.42 5.31 6.00 5.67 6.19 0.33", "In 5 (5 O) 3.55 224 233 230 245 0.43", "O 93 (Ga2Zn2, was Ga2Zn) 3.56 3.50 4.12 3.96 4.20 0.56", "O 161 (In3Ga) 3.60 -2.66 -2.72 -2.58 -2.82 0.87", "Zn 60 (4 O) 3.62 -21.7 -21.4 -21.7 -22.2 0.45", "Zn 56 (4 O, was 5 O) 3.63 -27.2 31.3 31.9 31.7 0.95", "Zn 69 (4 O) 3.71 -20.8 17.3 17.6 17.7 0.77", "Zn 55 (4 O) 3.80 17.0 16.5 16.8 17.0 0.90", "In 16 (5 O) 3.84 234 242 239 254 0.69", "Zn 57 (5 O, was 4 O) 3.86 28.9 -25.0 -25.4 -26.0 0.41"]}, "run_times": ["r²SCAN ground state, with core levels and field gradients, in VASP, 2 runs (171 to 172 atoms): 633 to 694 s each on 16 vCPUs (AMD EPYC).", "LAK ground state, with core levels and field gradients, in VASP (172 atoms): 743 s on 16 vCPUs (AMD EPYC).", "HSE06 ground state, with core levels and field gradients, in VASP (172 atoms): 3,309 s on 16 vCPUs (AMD EPYC)."]}